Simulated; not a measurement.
{"formula": "FeTaNbO6", "space_group": "P4_2nm", "property": "piezoelectric response", "method": {"name": "r²SCAN+U (U = 2.5 eV on Fe), from the Berry phases and stresses of strained cells, the Born charges and the vibrations at Γ, at 0 K", "program": "dft", "known_error": "In our tests of r²SCAN on three crystals like wurtzite, d₃₃ was 2 to 20% from the measured one, and a soft crystal's coefficients, or those whose electrons' and atoms' parts largely cancel, can be much further off; none of those tests was on a magnet."}, "notes": ["The values leave out spin–orbit coupling.", "The remaining notes are on the crystal's structure and ground state.", "In our tests on oxides, the gap in r²SCAN with a U missed measured ones by 0.5 eV on average, and was about as often too wide as too narrow.", "r²SCAN+U can choose the wrong magnetic order, or give one to a crystal that really has none."], "values": {"largest_longitudinal_e_C_per_m2": null, "largest_longitudinal_d_pC_per_N": null, "largest_shear_d_pC_per_N": null, "size_of_hydrostatic_d_pC_per_N": null, "largest_longitudinal_g_mV_m_per_N": null, "largest_thickness_coupling_k2_percent": null, "largest_shear_thickness_coupling_k2_percent": null, "largest_clamped_film_e31f_C_per_m2": null, "largest_harvesting_figure_GPa": null, "e_C_per_m2": null, "d_pC_per_N": null}, "structure": {"cell": {"a": 4.773, "c": 9.19}, "sites": [["Fe", "2a", 0, 0, 0], ["Ta", "2a", 0, 0, 0.3318], ["Nb", "2a", 0, 0, 0.6706], ["O", "4c", 0.1887, 0.1887, 0.5], ["O", "4c", 0.2065, 0.2065, 0.1801], ["O", "4c", 0.2071, 0.2071, 0.821]], "relaxed_in": "r²SCAN+U (U = 2.5 eV on Fe)", "starting_structure": "a calculated one from the Alexandria database"}, "ground_state": {"method": "r²SCAN+U", "program": "dft", "energy_above_hull_meV_per_atom": 12, "magnetic_order": "antiferromagnetic"}, "notes_on_the_results": {"notes": ["No reliable coefficients were found. A vibration at Γ is imaginary, at 40i cm⁻¹, so in r²SCAN+U the crystal would distort, unless zero-point motion or heat holds it. The response to a strain is given only at a minimum. That vibration's kinetic energy is 62% Ta and 36% Nb. Moving the atoms along the vibration at 40i cm⁻¹ would lower the space group to Cm or Pc, or further, depending on how its components are combined."]}, "run_times": {"this_property": ["r²SCAN+U finite-difference Γ-point phonons with their ground state (36 atoms, 32 k-points, spin-polarised): 74 min on 16 vCPUs (Intel Xeon).", "r²SCAN+U single point with Berry-phase polarisation, 55 runs (36 atoms, 72 k-points, spin-polarised): 41 s to 3.2 min each on 16 vCPUs, summing to 1.7 h.", "HSE06 single point (36 atoms, 12 k-points, spin-polarised): 21 min on 16 vCPUs (Intel Xeon).", "HSE06 DFPT permittivity and Born charges with their ground state (36 atoms, 12 k-points, spin-polarised): 1.7 h on 32 vCPUs (Intel Xeon).", "PBEsol+U single point, 2 runs (36 atoms, 24 k-points, spin-polarised): 28 to 29 s each on 4 vCPUs (AMD EPYC).", "PBEsol+U single point (36 atoms, 90 k-points, spin-polarised): 36 s on 16 vCPUs (Intel Xeon).", "PBEsol+U search for the lowest filling of the orbitals (36 atoms, 12 k-points, spin-polarised, light settings): 2.6 min on 4 vCPUs (AMD EPYC).", "PBEsol+U single point with band energies, 3 runs (36 atoms, 90 k-points, spin-polarised): from 21 s (bands at 10 k-points) to 3.1 min (bands at 75 k-points) on 16 vCPUs, summing to 3.9 min.", "PBEsol+U DFPT permittivity and Born charges with their ground state (36 atoms, 12 k-points, spin-polarised): 5.2 min on 16 vCPUs (Intel Xeon).", "PBEsol+U DFPT permittivity and Born charges with their ground state (36 atoms, 32 k-points, 160-point k-mesh for the field's response in a reduced basis, spin-polarised): 18 min on 32 vCPUs (Intel Xeon).", "Together these used 120 vCPU-hours."]}}